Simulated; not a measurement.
{"formula": "Y4ScRh5", "space_group": "P4/mmm", "property": "plasma frequency and Fermi velocity", "method": {"name": "r²SCAN", "program": "The DFT code and BoltzTraP2 26.3.1", "known_error": "In our tests on 28 metals, its plasma frequencies missed the measured ones by 13% in the median and were mostly too high, most of all in the magnets Fe and FeSn, at 1.7 and 2.6 times the measured."}, "notes": ["The sums over the Fermi surface are at 300 K, without spin–orbit coupling. The plasma frequency is Drude's, unscreened. All electrons are taken to have one mean free path λ, which isn't calculated. Correlations that make electrons heavier are left out."], "caution": "Some of these results are doubtful; see the notes after them.", "structure": {"cell": {"a": 3.359, "c": 17.05}, "sites": [["Y", "2g", 0, 0, 0.194], ["Y", "2g", 0, 0, 0.3979], ["Sc", "1a", 0, 0, 0], ["Rh", "1d", 0.5, 0.5, 0.5], ["Rh", "2h", 0.5, 0.5, 0.0897], ["Rh", "2h", 0.5, 0.5, 0.2955]], "relaxed_in": "r²SCAN", "starting_structure": "a calculated one from the Alexandria database"}, "values": {"plasma_frequency_eV": 4.32, "rms_fermi_velocity_1e5_m_per_s": 5.72, "resistivity_times_mean_free_path_1e-16_ohm_m2": 16.5, "lowest_plasma_frequency_eV": 4.17, "highest_plasma_frequency_eV": 4.61, "resistivity_times_mean_free_path_along_best_axis_1e-16_ohm_m2": 15.3, "resistivity_times_mean_free_path_along_worst_axis_1e-16_ohm_m2": 17.2}, "ground_state": {"method": "r²SCAN", "program": "dft", "energy_above_hull_meV_per_atom": 18, "magnetic_order": "none"}, "notes_on_the_results": {"notes": ["The plasma frequency is 4.17 eV in the ab plane and 4.61 along c, with a root mean square of 4.32. On their own k-mesh, these sums have 0.42 states per eV and atom at the Fermi level.", "The resistivity times λ is 17.2 × 10⁻¹⁶ Ω m² in the ab plane and 15.3 along c, with a harmonic mean of 16.5.", "A check of the slopes at some points suggests that the interpolation makes the plasma frequency about 5% too low."]}, "run_times": {"this_property": ["r²SCAN single point with band energies (10 atoms, 256 k-points, bands at 56 k-points): 23 s on 4 vCPUs (AMD EPYC).", "r²SCAN single point with band energies, 27 runs (10 atoms, 256 k-points): from 7 s (bands at 275 k-points) to 46 s (bands at 1,106 k-points) on 16 vCPUs, summing to 11 min.", "BoltzTraP2, band interpolation and Boltzmann transport, 5 runs (10 atoms, 11 bands): from 10 s (128 irreducible k-points) to 29 s (1,810 irreducible k-points) on 4 vCPUs (AMD EPYC), summing to 83 s.", "BoltzTraP2, band interpolation and Boltzmann transport, 2 runs (10 atoms, 11 bands): 2.3 min (4,680 irreducible k-points) and 14 min (12,168 irreducible k-points) on 32 vCPUs.", "Together these used 12 vCPU-hours."]}}